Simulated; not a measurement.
{"formula": "Li3ScCd4", "space_group": "P4/mmm", "property": "Bader charges", "method": {"name": "r²SCAN, with Bader's analysis of the density", "program": "our DFT code", "known_error": "In our tests on over 100 crystals, our DFT code's and VASP's mean charges of an element differed by 0.01 e in the median, and by about 0.3 e at most, in perchlorates, where our DFT code's match a calculation with all the electrons."}, "notes": ["Sites are numbered by element in the order of the structure's list, and are given only where an element's atoms differ by 0.05 e or more.", "A Bader charge is not an oxidation state: in a salt it's usually smaller, and in an alloy it also counts how the atoms share the space.", "Our own script averages the atoms' charges, and gives any maximum of the density on a bond between two like atoms of a non-metal or metalloid to those atoms.", "Electrons between the atoms, as in an electride, count as an atom's unless the density has a maximum there."], "caution": "The crystal's structure or ground state is in some doubt; see the notes after the results.", "structure": {"cell": {"a": 3.29, "c": 13.916}, "sites": [["Li", "1a", 0, 0, 0], ["Li", "2g", 0, 0, 0.2379], ["Sc", "1b", 0, 0, 0.5], ["Cd", "2h", 0.5, 0.5, 0.119], ["Cd", "2h", 0.5, 0.5, 0.3556]], "relaxed_in": "r²SCAN", "starting_structure": "a calculated one from the Alexandria database"}, "values": {"mean_charges_e": {"Li": 0.85, "Sc": 1.34, "Cd": -0.97}, "charges_of_unlike_sites_e": {"Cd1": -0.85, "Cd2": -1.09}, "mean_basin_volumes_Å3": {"Li": 3.7, "Sc": 13.7, "Cd": 31.5}}, "ground_state": {"method": "r²SCAN", "program": "our DFT code", "energy_above_hull_meV_per_atom": 21, "magnetic_order": "ferromagnetic", "kind_of_order_is_decided_in_this_method": false}, "notes_on_the_results": {"notes": ["The remaining notes are on the crystal's structure and ground state.", "The magnetic order is undecided, since the lowest states are too close to rank with confidence. DFT often gives a metal weak moments that the real one lacks, so this one's may not be real."]}, "run_times": {"this_property": ["Our DFT code, r²SCAN single point with Bader charges, 2 runs (8 atoms, 576 k-points, spin-polarised): 88 s to 2.6 min each on 4 vCPUs (Intel Xeon)."]}}